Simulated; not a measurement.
{"material": "Ti₃Cu₄ on H-terminated diamond(111)", "family": "contacts to diamond", "design": {"semiconductor": "diamond", "face": "(111)", "contact": "Ti3Cu4", "termination": "H"}, "name": "Ti₃Cu₄ on H-terminated diamond(111)", "semiconductor": "diamond", "semiconductor_face": "(111)", "contact": "Ti3Cu4", "contact_structure": "relaxed from COD 1525233", "contact_space_group": "I4/mmm", "spin": "none, so any magnetic order is left out", "terminating_element": "H", "segregated_element": null, "method": "Periodic cells of alternating semiconductor and contact, each with two interfaces and its own orientation of the contact, which takes the strain. The learned potential PET-MAD chose each cell's endings and arrangement. Our DFT code then relaxed all but the semiconductor's middle in r²SCAN (PAW, 480 eV). A barrier joins r²SCAN's Fermi level to the bulk's HSE06 band edges through the electrostatic potential in that middle, with spin–orbit coupling in the valence edge. It and the interface energy are means of the cell's two interfaces. The interface energy is against the bulk semiconductor and the strained contact, whose strain energy is the learned potential's, at the chemical potentials given, which are in the middle of any range that is left free, and against the pure element for any added atoms. That with no reservoir has each cell at the potentials that favour it least, of those that the two crystals allow. A relaxation has settled once its forces are under 0.12 eV/Å and the next step promises under 0.03 eV, or once they are under 0.35 eV/Å and two steps have gained under 0.03 eV.", "check_against_measurements": {"summary": "This method failed its comparison with measurements on such contacts. Against published hole barriers of 38 contacts on bare or terminated diamond, it was 0.62 eV off (root mean square), and 0.31 eV too high on average. The difference between two contacts or terminations was 0.66 eV off, which ties with the 0.67 eV of predicting none. Compounds and interface energies are unchecked. That comparison came before terminated faces were made to keep their order, and a rerun of most of those cases was no better. The calculated gap is 5.30 eV, against a measured 5.47 (as quoted by Baumann and Nemanich, Journal of Applied Physics 83, 2072, 1998). So these values are this method's, and aren't known to be a real contact's.", "properties": {}}, "notes": ["every interface is clean and at 0 K; the search lets the outer 3 to 4 Å of each crystal mix, which for a reactive metal can take up most or all of the contact, as that may be only 11 Å thick", "the search is short and can miss the lowest arrangement, and the barriers have no image lowering or band bending", "the k-mesh is shifted to leave out the zone's centre, so states at a band's very edge aren't sampled; a negative barrier means that the Fermi level lies in the band, and its size is rough", "VASP supplied the band edges' small steps from the k-mesh to the true extrema, and the spin–orbit shift", "each face has one terminating atom for each of its outer atoms, and the search favoured arrangements that keep that layer on it under the contact"], "caution": "Some of these results are doubtful; see the notes after them.", "electron_barrier_eV": 4.45, "hole_barrier_eV": 0.85, "hse06_band_gap_eV": 5.3, "interface_energy_J_per_m2": 0.88, "interface_energy_with_no_reservoir_J_per_m2": 0.99, "values_are": "means over the cells", "cells_without_a_result": 0, "barrier_standard_error_eV": 0.36, "barrier_standard_error_is": "from these cells' scatter", "chemical_potentials_against_the_elements_eV": {"C": 0.0, "Ti": -0.16, "Cu": -0.12}, "cells": [{"contact_face": "(001)", "contact_strains_percent": [2.8, -1.1], "area_angstrom2": 49.4, "formula": "C198H18Cu40Ti25", "electron_barrier_eV": 4.09, "hole_barrier_eV": 1.21, "interface_energy_J_per_m2": 0.93, "k_mesh": [6, 2, 1], "largest_force_eV_per_angstrom": 0.253, "relaxation_settled": true, "thickest_mixed_layer_angstrom": 0.0, "contact_atoms": 65, "contact_atoms_over_3.6_angstrom_from_the_semiconductors": 55, "structure_from_the_learned_potential": {"lattice_angstrom": [[0.0, 4.361, 0.0], [-11.33, -2.18, 0.0], [-3.504, -0.698, 44.098]], "species": ["Ti", "Ti", "Ti", "Ti", "Ti", "Cu", "Cu", "Cu", "Cu", "Cu", "Cu", "Cu", "Cu", "Cu", "Cu", "H", "H", "H", "H", "H", "H", "H", "H", "H", "C", "C", "C", "C", "C", "C", "C", "C", "C", "C", "C", "C", "C", "C", "C", "C", "C", "C", "C", "C", "C", "C", "C", "C", "C", "C", "C", "C", "C", "C", "C", "C", "C", "C", "C", "C", "C", "C", "C", "C", "C", "C", "C", "C", "C", "C", "C", "C", "C", "C", "C", "C", "C", "C", "C", "C", "C", "C", "C", "C", "C", "C", "C", "C", "C", "C", "C", "C", "C", "C", "C", "C", "C", "C", "C", "C", "C", "C", "C", "C", "C", "C", "C", "C", "C", "C", "C", "C", "C", "C", "C", "C", "C", "C", "C", "C", "C", "C", "C", "C", "C", "C", "C", "C", "C", "C", "C", "C", "C", "C", "C", "C", "C", "C", "C", "C", "C", "C", "C", "C", "C", "C", "C", "C", "C", "C", "C", "C", "C", "C", "C", "C", "C", "C", "C", "C", "C", "C", "C", "C", "C", "C", "C", "C", "C", "C", "C", "C", "C", "C", "C", "C", "C", "C", "C", "C", "C", "C", "C", "C", "C", "C", "C", "C", "C", "C", "C", "C", "C", "C", "C", "C", "C", "C", "C", "C", "C", "C", "C", "C", "C", "C", "C", "C", "C", "C", "C", "C", "C", "C", "C", "C", "C", "C", "C", "C", "C", "C", "H", "H", "H", "H", "H", "H", "H", "H", "H", "Cu", "Cu", "Cu", "Cu", "Cu", "Cu", "Cu", "Cu", "Cu", "Cu", "Ti", "Ti", "Ti", "Ti", "Ti", "Ti", "Ti", "Ti", "Ti", "Ti", "Cu", "Cu", "Cu", "Cu", "Cu", "Cu", "Cu", "Cu", "Cu", "Cu", "Ti", "Ti", "Ti", "Ti", "Ti", "Cu", "Cu", "Cu", "Cu", "Cu", "Cu", "Cu", "Cu", "Cu", "Cu", "Ti", "Ti", "Ti", "Ti", "Ti"], "cartesian_positions_angstrom": [[-11.282, -0.089, -16.342], [-9.016, 2.155, -16.325], [-2.229, -0.044, -16.314], [-6.787, -0.048, -16.301], [-4.455, 2.132, -16.294], [-9.147, 0.036, -14.91], [-2.042, 2.178, -14.875], [-11.311, 2.011, -14.842], [-4.702, -0.051, -14.803], [-6.568, 2.118, -14.804], [-8.867, 2.236, -13.77], [-2.445, 0.012, -13.765], [-4.191, 2.132, -13.74], [-7.041, -0.066, -13.731], [-11.23, -0.21, -13.7], [-2.524, -0.001, -11.616], [-7.561, -0.0, -11.621], [-3.775, 2.18, -11.614], [-8.81, 2.176, -11.618], [-5.031, -0.002, -11.609], [-10.072, -0.008, -11.616], [-1.26, 2.179, -11.616], [-6.3, 2.172, -11.609], [-0.002, -0.008, -11.609], [-5.036, -0.002, -10.506], [-10.071, -0.0, -10.507], [-1.256, 2.177, -10.509], [-6.293, 2.176, -10.506], [-3.777, 2.179, -10.499], [-7.55, -0.001, -10.505], [-2.516, -0.001, -10.5], [-8.811, 2.181, -10.501], [0.001, -0.004, -10.506], [-8.809, 0.725, -10.026], [-3.777, 0.725, -10.022], [-2.514, 2.904, -10.025], [0.001, 2.904, -10.022], [-1.256, 0.725, -10.023], [-10.072, -1.453, -10.023], [-7.549, -1.454, -10.023], [-5.036, 2.906, -10.02], [-6.292, 0.724, -10.02], [-3.777, 0.724, -8.474], [-11.327, 0.721, -8.474], [-10.067, -1.456, -8.476], [-8.807, 0.728, -8.476], [-5.035, 2.904, -8.476], [-2.516, 2.902, -8.476], [-7.551, -1.451, -8.475], [-1.259, 0.724, -8.476], [-6.293, 0.725, -8.475], [-6.292, -0.728, -7.963], [-3.776, -0.732, -7.964], [-7.549, 1.456, -7.963], [-2.517, 1.447, -7.96], [-8.81, -0.727, -7.962], [-5.036, 1.452, -7.963], [-10.068, 1.451, -7.961], [-1.258, 3.631, -7.961], [0.001, 1.447, -7.96], [-5.037, 1.452, -6.422], [-7.553, 1.456, -6.421], [-6.296, -0.727, -6.422], [-3.777, 3.632, -6.42], [-8.811, -0.726, -6.418], [-2.521, 1.452, -6.419], [-10.071, 1.453, -6.417], [-1.261, 3.631, -6.416], [-0.001, 1.45, -6.416], [-8.812, 2.18, -5.907], [-5.036, -0.002, -5.911], [-6.294, 2.182, -5.909], [-2.52, -0.0, -5.906], [-7.552, 0.002, -5.908], [-3.779, 2.178, -5.908], [-1.262, 2.176, -5.905], [-10.072, -0.002, -5.906], [-0.002, -0.004, -5.906], [-8.811, 2.181, -4.367], [-7.551, 0.0, -4.368], [-5.035, 0.002, -4.371], [-3.779, 2.183, -4.368], [-1.262, 2.179, -4.365], [-6.294, 2.183, -4.369], [-10.072, -0.002, -4.365], [-2.517, 0.0, -4.367], [-11.332, -2.183, -4.366], [-5.037, 2.911, -3.856], [-2.52, 2.908, -3.855], [-3.776, 0.727, -3.857], [-0.002, 2.904, -3.855], [-1.26, 0.726, -3.854], [-8.812, 0.726, -3.856], [-10.072, -1.457, -3.856], [-6.293, 0.73, -3.856], [-7.553, -1.454, -3.855], [-5.036, 2.907, -2.313], [-2.518, 2.907, -2.313], [-3.777, 0.727, -2.313], [0.0, 2.907, -2.313], [-1.259, 0.727, -2.313], [-8.812, 0.727, -2.313], [-10.071, -1.454, -2.313], [-6.294, 0.727, -2.313], [-7.553, -1.454, -2.313], [-3.777, -0.727, -1.799], [-1.259, 3.634, -1.799], [-2.518, 1.454, -1.799], [-10.071, 1.454, -1.799], [0.0, 1.454, -1.799], [-7.553, 1.454, -1.799], [-8.812, -0.727, -1.799], [-5.036, 1.454, -1.799], [-6.294, -0.727, -1.799], [-3.777, -0.727, -0.257], [-1.259, 3.634, -0.257], [-2.518, 1.454, -0.257], [-10.071, 1.454, -0.257], [0.0, 1.454, -0.257], [-7.553, 1.454, -0.257], [-8.812, -0.727, -0.257], [-5.036, 1.454, -0.257], [-6.294, -0.727, -0.257], [-2.518, 0.0, 0.257], [0.0, 4.361, 0.257], [-1.259, 2.18, 0.257], [-8.812, 2.18, 0.257], [-10.071, 0.0, 0.257], [-6.294, 2.18, 0.257], [-7.553, 0.0, 0.257], [-3.777, 2.18, 0.257], [-5.036, 0.0, 0.257], [-2.518, 0.0, 1.799], [0.0, 4.361, 1.799], [-1.259, 2.18, 1.799], [-8.812, 2.18, 1.799], [-10.071, 0.0, 1.799], [-6.294, 2.18, 1.799], [-7.553, 0.0, 1.799], [-3.777, 2.18, 1.799], [-5.036, 0.0, 1.799], [-1.259, 0.727, 2.313], [-10.071, -1.454, 2.313], [0.0, 2.907, 2.313], [-7.553, -1.454, 2.313], [-8.812, 0.727, 2.313], [-5.036, 2.907, 2.313], [-6.294, 0.727, 2.313], [-2.518, 2.907, 2.313], [-3.777, 0.727, 2.313], [-1.26, 0.728, 3.856], [-10.071, -1.453, 3.855], [0.0, 2.907, 3.858], [-7.554, -1.455, 3.856], [-8.811, 0.726, 3.854], [-5.036, 2.906, 3.855], [-6.294, 0.726, 3.855], [-2.52, 2.906, 3.857], [-3.778, 0.725, 3.855], [-7.553, 1.453, 4.371], [-6.295, -0.728, 4.369], [-10.068, 1.455, 4.369], [-1.261, 3.634, 4.371], [-5.035, 1.453, 4.37], [-11.33, -0.728, 4.371], [-3.779, -0.727, 4.371], [-2.521, 1.452, 4.371], [-8.812, -0.728, 4.369], [-6.297, -0.729, 5.91], [-7.553, 1.453, 5.91], [-10.07, 1.454, 5.909], [-8.813, -0.727, 5.909], [-5.035, 1.453, 5.909], [-3.776, -0.728, 5.911], [0.001, 1.455, 5.912], [-2.518, 1.453, 5.91], [-1.259, 3.634, 5.911], [-8.811, 2.181, 6.424], [-6.293, 2.178, 6.422], [-7.554, -0.0, 6.422], [-10.07, 0.002, 6.423], [-3.776, 2.179, 6.424], [-1.26, 2.18, 6.422], [-5.036, -0.002, 6.423], [-2.518, -0.0, 6.423], [-11.329, 2.181, 6.421], [-3.778, 2.183, 7.967], [-10.069, 0.003, 7.964], [-6.293, 2.181, 7.964], [-8.81, 2.183, 7.966], [-7.554, 0.002, 7.963], [-5.035, 0.0, 7.968], [-1.258, 2.182, 7.966], [-2.518, 0.0, 7.967], [-11.329, 2.183, 7.966], [-8.811, 0.73, 8.479], [-6.295, 0.727, 8.478], [-5.037, 2.909, 8.48], [-7.55, 2.909, 8.477], [-3.777, 0.728, 8.478], [-2.517, 2.907, 8.48], [-11.329, 0.728, 8.48], [-10.069, -1.451, 8.479], [-1.259, 0.728, 8.48], [-5.033, 2.91, 10.024], [-6.292, 0.729, 10.027], [-3.778, 0.728, 10.023], [-10.07, -1.453, 10.026], [-8.811, 0.726, 10.025], [-7.554, 2.909, 10.026], [-11.328, 0.726, 10.028], [-2.519, 2.909, 10.027], [-1.257, 0.729, 10.032], [-2.522, 1.454, 10.505], [-7.554, 1.454, 10.506], [-6.293, -0.725, 10.505], [-1.257, 3.634, 10.506], [-3.776, 3.636, 10.51], [-10.07, 1.453, 10.51], [-5.033, 1.456, 10.507], [0.003, 1.456, 10.51], [-8.812, -0.726, 10.51], [-10.073, 1.459, 11.613], [-3.777, -0.722, 11.613], [-5.034, 1.446, 11.611], [-2.51, 1.451, 11.62], [-7.543, 1.446, 11.623], [-8.798, -0.728, 11.616], [-6.294, -0.726, 11.623], [-0.007, 1.453, 11.623], [-1.254, 3.627, 11.623], [-10.329, -0.681, 13.659], [-3.159, 1.434, 13.695], [-6.037, -0.754, 13.705], [-7.74, 1.411, 13.736], [-1.354, 3.562, 13.741], [-3.661, 3.612, 14.755], [-5.491, 1.426, 14.762], [-10.227, 1.479, 14.808], [-8.183, -0.765, 14.837], [-1.067, 1.389, 14.889], [-5.759, -0.755, 16.254], [-3.423, 1.423, 16.261], [-7.98, 1.428, 16.277], [-1.195, 3.596, 16.29], [-10.26, -0.736, 16.305], [-7.993, -0.748, 17.985], [-5.716, 1.428, 17.976], [-1.191, 1.426, 17.987], [-10.252, 1.438, 18.009], [-3.469, 3.603, 17.982], [-5.736, -0.751, 19.403], [-3.448, 1.42, 19.401], [-10.257, -0.74, 19.414], [-7.974, 1.433, 19.409], [-1.2, 3.609, 19.409], [-7.999, -0.747, 20.675], [-5.713, 1.43, 20.668], [-1.188, 1.431, 20.674], [-10.252, 1.441, 20.68], [-3.468, 3.6, 20.668], [-10.26, -0.742, 22.04], [-7.986, 1.434, 22.034], [-3.456, 1.42, 22.026], [-1.193, 3.614, 22.032], [-5.731, -0.75, 22.031], [-7.999, -0.746, 23.392], [-5.715, 1.432, 23.385], [-1.195, 1.439, 23.386], [-10.246, 1.439, 23.392], [-3.462, 3.594, 23.38], [-10.264, -0.741, 24.66], [-7.978, 1.435, 24.658], [-3.456, 1.411, 24.648], [-1.183, 3.623, 24.652], [-5.738, -0.747, 24.653], [-7.998, -0.747, 26.084], [-5.722, 1.43, 26.077], [-1.194, 1.44, 26.074], [-10.247, 1.437, 26.079], [-3.462, 3.592, 26.051]]}, "structure_relaxed_in_r2scan": {"lattice_angstrom": [[0.0, 4.361, 0.0], [-11.33, -2.18, 0.0], [-3.495, -0.707, 44.124]], "species": ["Ti", "Ti", "Ti", "Ti", "Ti", "Cu", "Cu", "Cu", "Cu", "Cu", "Cu", "Cu", "Cu", "Cu", "Cu", "H", "H", "H", "H", "H", "H", "H", "H", "H", "C", "C", "C", "C", "C", "C", "C", "C", "C", "C", "C", "C", "C", "C", "C", "C", "C", "C", "C", "C", "C", "C", "C", "C", "C", "C", "C", "C", "C", "C", "C", "C", "C", "C", "C", "C", "C", "C", "C", "C", "C", "C", "C", "C", "C", "C", "C", "C", "C", "C", "C", "C", "C", "C", "C", "C", "C", "C", "C", "C", "C", "C", "C", "C", "C", "C", "C", "C", "C", "C", "C", "C", "C", "C", "C", "C", "C", "C", "C", "C", "C", "C", "C", "C", "C", "C", "C", "C", "C", "C", "C", "C", "C", "C", "C", "C", "C", "C", "C", "C", "C", "C", "C", "C", "C", "C", "C", "C", "C", "C", "C", "C", "C", "C", "C", "C", "C", "C", "C", "C", "C", "C", "C", "C", "C", "C", "C", "C", "C", "C", "C", "C", "C", "C", "C", "C", "C", "C", "C", "C", "C", "C", "C", "C", "C", "C", "C", "C", "C", "C", "C", "C", "C", "C", "C", "C", "C", "C", "C", "C", "C", "C", "C", "C", "C", "C", "C", "C", "C", "C", "C", "C", "C", "C", "C", "C", "C", "C", "C", "C", "C", "C", "C", "C", "C", "C", "C", "C", "C", "C", "C", "C", "C", "C", "C", "C", "C", "C", "H", "H", "H", "H", "H", "H", "H", "H", "H", "Cu", "Cu", "Cu", "Cu", "Cu", "Cu", "Cu", "Cu", "Cu", "Cu", "Ti", "Ti", "Ti", "Ti", "Ti", "Ti", "Ti", "Ti", "Ti", "Ti", "Cu", "Cu", "Cu", "Cu", "Cu", "Cu", "Cu", "Cu", "Cu", "Cu", "Ti", "Ti", "Ti", "Ti", "Ti", "Cu", "Cu", "Cu", "Cu", "Cu", "Cu", "Cu", "Cu", "Cu", "Cu", "Ti", "Ti", "Ti", "Ti", "Ti"], "cartesian_positions_angstrom": [[-11.29, -0.077, -16.356], [-9.018, 2.16, -16.338], [-2.247, -0.032, -16.329], [-6.799, -0.039, -16.321], [-4.459, 2.143, -16.315], [-9.124, 0.02, -14.926], [-2.095, 2.173, -14.903], [-11.313, 2.044, -14.875], [-4.674, -0.036, -14.842], [-6.607, 2.128, -14.844], [-8.91, 2.217, -13.802], [-2.404, 0.001, -13.797], [-4.238, 2.145, -13.774], [-7.008, -0.058, -13.768], [-11.253, -0.167, -13.76], [-2.519, 0.001, -11.627], [-7.55, 0.0, -11.622], [-3.783, 2.181, -11.626], [-8.812, 2.182, -11.632], [-5.041, 0.009, -11.624], [-10.07, 0.009, -11.621], [-1.263, 2.175, -11.62], [-6.29, 2.185, -11.627], [0.006, 0.007, -11.623], [-5.038, 0.001, -10.519], [-10.074, -0.001, -10.512], [-1.261, 2.177, -10.512], [-6.298, 2.179, -10.523], [-3.782, 2.183, -10.514], [-7.554, 0.0, -10.51], [-2.52, 0.003, -10.515], [-8.813, 2.184, -10.519], [0.001, -0.004, -10.519], [-8.815, 0.731, -10.034], [-3.779, 0.729, -10.033], [-2.521, 2.91, -10.031], [-0.003, 2.905, -10.027], [-1.257, 0.722, -10.031], [-10.074, -1.454, -10.032], [-7.554, -1.454, -10.033], [-5.042, 2.908, -10.035], [-6.296, 0.728, -10.034], [-3.777, 0.728, -8.481], [-11.331, 0.726, -8.478], [-10.071, -1.457, -8.48], [-8.817, 0.73, -8.481], [-5.037, 2.909, -8.482], [-2.517, 2.91, -8.479], [-7.56, -1.454, -8.482], [-1.256, 0.725, -8.478], [-6.296, 0.73, -8.481], [-6.3, -0.726, -7.972], [-3.776, -0.725, -7.968], [-7.556, 1.454, -7.967], [-2.516, 1.456, -7.971], [-8.816, -0.723, -7.968], [-5.035, 1.456, -7.968], [-10.075, 1.453, -7.964], [-1.257, 3.633, -7.966], [0.003, 1.454, -7.968], [-5.035, 1.453, -6.426], [-7.556, 1.456, -6.426], [-6.298, -0.724, -6.429], [-3.776, 3.635, -6.428], [-8.814, -0.727, -6.429], [-2.515, 1.456, -6.428], [-10.072, 1.451, -6.424], [-1.26, 3.63, -6.427], [0.002, 1.452, -6.428], [-8.815, 2.182, -5.912], [-5.036, -0.002, -5.912], [-6.294, 2.183, -5.914], [-2.516, 0.001, -5.914], [-7.557, 0.001, -5.912], [-3.776, 2.183, -5.911], [-1.254, 2.179, -5.914], [-10.071, -0.002, -5.912], [-0.003, -0.002, -5.912], [-8.813, 2.18, -4.368], [-7.555, 0.002, -4.369], [-5.038, 0.0, -4.367], [-3.775, 2.18, -4.367], [-1.255, 2.179, -4.371], [-6.294, 2.183, -4.369], [-10.068, -0.001, -4.371], [-2.519, -0.002, -4.369], [-11.328, -2.182, -4.368], [-5.034, 2.907, -3.853], [-2.514, 2.905, -3.853], [-3.776, 0.728, -3.852], [0.004, 2.906, -3.853], [-1.259, 0.725, -3.854], [-8.813, 0.726, -3.851], [-10.072, -1.453, -3.852], [-6.297, 0.728, -3.853], [-7.554, -1.452, -3.853], [-5.036, 2.907, -2.313], [-2.518, 2.907, -2.313], [-3.777, 0.727, -2.313], [0.0, 2.907, -2.313], [-1.259, 0.727, -2.313], [-8.812, 0.727, -2.313], [-10.071, -1.454, -2.313], [-6.294, 0.727, -2.313], [-7.553, -1.454, -2.313], [-3.777, -0.727, -1.799], [-1.259, 3.634, -1.799], [-2.518, 1.454, -1.799], [-10.071, 1.454, -1.799], [0.0, 1.454, -1.799], [-7.553, 1.454, -1.799], [-8.812, -0.727, -1.799], [-5.036, 1.454, -1.799], [-6.294, -0.727, -1.799], [-3.777, -0.727, -0.257], [-1.259, 3.634, -0.257], [-2.518, 1.454, -0.257], [-10.071, 1.454, -0.257], [0.0, 1.454, -0.257], [-7.553, 1.454, -0.257], [-8.812, -0.727, -0.257], [-5.036, 1.454, -0.257], [-6.294, -0.727, -0.257], [-2.518, 0.0, 0.257], [0.0, 4.361, 0.257], [-1.259, 2.18, 0.257], [-8.812, 2.18, 0.257], [-10.071, 0.0, 0.257], [-6.294, 2.18, 0.257], [-7.553, 0.0, 0.257], [-3.777, 2.18, 0.257], [-5.036, 0.0, 0.257], [-2.518, 0.0, 1.799], [0.0, 4.361, 1.799], [-1.259, 2.18, 1.799], [-8.812, 2.18, 1.799], [-10.071, 0.0, 1.799], [-6.294, 2.18, 1.799], [-7.553, 0.0, 1.799], [-3.777, 2.18, 1.799], [-5.036, 0.0, 1.799], [-1.259, 0.727, 2.313], [-10.071, -1.454, 2.313], [0.0, 2.907, 2.313], [-7.553, -1.454, 2.313], [-8.812, 0.727, 2.313], [-5.036, 2.907, 2.313], [-6.294, 0.727, 2.313], [-2.518, 2.907, 2.313], [-3.777, 0.727, 2.313], [-1.258, 0.724, 3.852], [-10.072, -1.453, 3.857], [-0.002, 2.907, 3.852], [-7.551, -1.454, 3.853], [-8.814, 0.728, 3.855], [-5.034, 2.908, 3.854], [-6.295, 0.726, 3.854], [-2.515, 2.907, 3.853], [-3.776, 0.727, 3.857], [-7.554, 1.453, 4.365], [-6.292, -0.727, 4.366], [-10.075, 1.451, 4.363], [-1.259, 3.634, 4.364], [-5.037, 1.454, 4.365], [-11.332, -0.724, 4.364], [-3.774, -0.729, 4.362], [-2.515, 1.456, 4.363], [-8.81, -0.727, 4.365], [-6.291, -0.727, 5.908], [-7.555, 1.454, 5.909], [-10.072, 1.453, 5.906], [-8.812, -0.728, 5.908], [-5.034, 1.451, 5.909], [-3.775, -0.728, 5.906], [-0.001, 1.453, 5.906], [-2.516, 1.453, 5.908], [-1.259, 3.633, 5.908], [-8.816, 2.179, 6.419], [-6.293, 2.18, 6.422], [-7.553, -0.001, 6.422], [-10.071, -0.001, 6.417], [-3.776, 2.179, 6.42], [-1.257, 2.18, 6.42], [-5.031, -0.003, 6.418], [-2.518, -0.001, 6.419], [-11.329, 2.182, 6.417], [-3.776, 2.177, 7.96], [-10.072, -0.003, 7.959], [-6.294, 2.177, 7.965], [-8.815, 2.178, 7.96], [-7.552, -0.004, 7.964], [-5.035, -0.002, 7.958], [-1.259, 2.179, 7.96], [-2.519, -0.001, 7.958], [-11.329, 2.179, 7.956], [-8.812, 0.724, 8.47], [-6.293, 0.723, 8.473], [-5.034, 2.905, 8.472], [-7.554, 2.903, 8.473], [-3.776, 0.724, 8.469], [-2.519, 2.907, 8.468], [-11.329, 0.728, 8.468], [-10.074, -1.455, 8.47], [-1.259, 0.724, 8.469], [-5.034, 2.904, 10.024], [-6.293, 0.722, 10.025], [-3.777, 0.724, 10.019], [-10.072, -1.458, 10.018], [-8.816, 0.724, 10.023], [-7.555, 2.901, 10.024], [-11.326, 0.729, 10.02], [-2.52, 2.905, 10.02], [-1.26, 0.725, 10.022], [-2.521, 1.451, 10.502], [-7.554, 1.447, 10.501], [-6.294, -0.732, 10.499], [-1.26, 3.63, 10.501], [-3.776, 3.632, 10.509], [-10.069, 1.455, 10.508], [-5.034, 1.452, 10.508], [0.004, 1.453, 10.502], [-8.816, -0.731, 10.506], [-10.063, 1.441, 11.611], [-3.77, -0.733, 11.613], [-5.034, 1.455, 11.612], [-2.523, 1.448, 11.615], [-7.553, 1.447, 11.616], [-8.823, -0.736, 11.613], [-6.292, -0.732, 11.614], [0.01, 1.448, 11.613], [-1.261, 3.627, 11.617], [-10.312, -0.683, 13.734], [-3.212, 1.446, 13.745], [-5.983, -0.753, 13.751], [-7.801, 1.421, 13.772], [-1.307, 3.575, 13.778], [-3.612, 3.622, 14.821], [-5.541, 1.428, 14.818], [-10.23, 1.481, 14.85], [-8.131, -0.758, 14.875], [-1.105, 1.402, 14.908], [-5.764, -0.749, 16.288], [-3.422, 1.432, 16.298], [-7.972, 1.431, 16.301], [-1.203, 3.604, 16.313], [-10.262, -0.728, 16.328], [-7.995, -0.747, 18.001], [-5.712, 1.432, 17.989], [-1.191, 1.43, 18.006], [-10.252, 1.444, 18.003], [-3.473, 3.609, 17.991], [-5.736, -0.747, 19.416], [-3.451, 1.424, 19.415], [-10.259, -0.736, 19.422], [-7.978, 1.432, 19.42], [-1.2, 3.612, 19.42], [-8.001, -0.748, 20.682], [-5.715, 1.434, 20.676], [-1.191, 1.433, 20.682], [-10.253, 1.443, 20.682], [-3.468, 3.601, 20.677], [-10.26, -0.74, 22.051], [-7.986, 1.434, 22.048], [-3.456, 1.42, 22.043], [-1.194, 3.615, 22.047], [-5.731, -0.747, 22.046], [-8.002, -0.747, 23.418], [-5.717, 1.436, 23.411], [-1.196, 1.439, 23.412], [-10.249, 1.44, 23.417], [-3.464, 3.594, 23.411], [-10.265, -0.742, 24.68], [-7.981, 1.434, 24.678], [-3.457, 1.411, 24.672], [-1.187, 3.621, 24.674], [-5.738, -0.744, 24.674], [-8.004, -0.746, 26.107], [-5.722, 1.435, 26.094], [-1.195, 1.441, 26.091], [-10.244, 1.437, 26.105], [-3.463, 3.593, 26.092]]}}, {"contact_face": "(001)", "contact_strains_percent": [-1.1, -4.8], "area_angstrom2": 27.4, "formula": "C100H10Cu18Ti15", "electron_barrier_eV": 4.81, "hole_barrier_eV": 0.49, "interface_energy_J_per_m2": 0.84, "k_mesh": [6, 4, 1], "largest_force_eV_per_angstrom": 0.27, "relaxation_settled": true, "thickest_mixed_layer_angstrom": 0.0, "contact_atoms": 33, "contact_atoms_over_3.6_angstrom_from_the_semiconductors": 31, "structure_from_the_learned_potential": {"lattice_angstrom": [[0.0, 4.361, 0.0], [-6.294, -2.18, 0.0], [-2.47, -1.544, 40.906]], "species": ["Ti", "Ti", "Ti", "Ti", "Ti", "Ti", "Cu", "Cu", "Cu", "H", "H", "H", "H", "H", "C", "C", "C", "C", "C", "C", "C", "C", "C", "C", "C", "C", "C", "C", "C", "C", "C", "C", "C", "C", "C", "C", "C", "C", "C", "C", "C", "C", "C", "C", "C", "C", "C", "C", "C", "C", "C", "C", "C", "C", "C", "C", "C", "C", "C", "C", "C", "C", "C", "C", "C", "C", "C", "C", "C", "C", "C", "C", "C", "C", "C", "C", "C", "C", "C", "C", "C", "C", "C", "C", "C", "C", "C", "C", "C", "C", "C", "C", "C", "C", "C", "C", "C", "C", "C", "C", "C", "C", "C", "C", "C", "C", "C", "C", "C", "C", "C", "C", "C", "C", "H", "H", "H", "H", "H", "Cu", "Cu", "Cu", "Ti", "Ti", "Ti", "Ti", "Ti", "Ti", "Cu", "Cu", "Cu", "Cu", "Cu", "Cu", "Ti", "Ti", "Ti", "Cu", "Cu", "Cu", "Cu", "Cu", "Cu"], "cartesian_positions_angstrom": [[-0.298, 2.224, -17.256], [-4.497, 2.225, -17.256], [-2.397, 0.043, -17.257], [-2.398, 2.223, -15.462], [-4.497, 0.045, -15.456], [-0.3, 0.044, -15.454], [-4.473, 2.229, -13.975], [-2.402, 0.04, -13.969], [-0.314, 2.228, -13.976], [-2.514, -0.012, -11.62], [-3.77, 2.181, -11.609], [-1.24, 2.174, -11.611], [-5.024, 0.002, -11.605], [-6.288, 2.175, -11.602], [-2.512, -0.002, -10.507], [-3.77, 2.181, -10.499], [-5.028, -0.004, -10.501], [-1.245, 2.18, -10.504], [-6.288, 2.178, -10.499], [-3.769, 0.726, -10.019], [-2.506, 2.906, -10.025], [-5.029, -1.457, -10.015], [-6.283, 0.725, -10.015], [-1.253, 0.725, -10.022], [-3.77, 0.723, -8.468], [-2.512, 2.903, -8.472], [-5.03, -1.46, -8.469], [-6.29, 0.725, -8.47], [-1.255, 0.728, -8.474], [-3.772, -0.732, -7.955], [-1.253, 3.634, -7.956], [-5.03, 1.45, -7.952], [-2.512, 1.451, -7.952], [0.008, 1.451, -7.953], [-1.258, 3.637, -6.416], [-5.03, 1.454, -6.411], [-3.772, -0.724, -6.415], [-2.51, 1.457, -6.414], [-6.286, -0.724, -6.412], [-1.252, 2.184, -5.903], [-5.027, 0.002, -5.898], [-3.768, 2.183, -5.906], [-6.292, 2.181, -5.904], [-2.514, 0.003, -5.903], [0.002, 4.366, -4.365], [-5.034, 0.004, -4.359], [-1.257, 2.185, -4.362], [-3.775, 2.184, -4.367], [-2.518, 0.005, -4.363], [-5.033, -1.451, -3.85], [-2.517, 2.91, -3.851], [-3.774, 0.732, -3.847], [0.001, 2.912, -3.849], [-1.257, 0.73, -3.85], [-5.036, -1.454, -2.313], [-2.518, 2.907, -2.313], [-3.777, 0.727, -2.313], [0.0, 2.907, -2.313], [-1.259, 0.727, -2.313], [-3.777, -0.727, -1.799], [-1.259, 3.634, -1.799], [-2.518, 1.454, -1.799], [-5.036, 1.454, -1.799], [0.0, 1.454, -1.799], [-3.777, -0.727, -0.257], [-1.259, 3.634, -0.257], [-2.518, 1.454, -0.257], [-5.036, 1.454, -0.257], [0.0, 1.454, -0.257], [-2.518, 0.0, 0.257], [0.0, 4.361, 0.257], [-1.259, 2.18, 0.257], [-3.777, 2.18, 0.257], [-5.036, 0.0, 0.257], [-2.518, 0.0, 1.799], [0.0, 4.361, 1.799], [-1.259, 2.18, 1.799], [-3.777, 2.18, 1.799], [-5.036, 0.0, 1.799], [-1.259, 0.727, 2.313], [-5.036, -1.454, 2.313], [0.0, 2.907, 2.313], [-2.518, 2.907, 2.313], [-3.777, 0.727, 2.313], [-1.261, 0.728, 3.85], [-5.034, -1.453, 3.85], [-0.003, 2.906, 3.852], [-2.52, 2.91, 3.85], [-3.776, 0.727, 3.85], [-5.036, 1.453, 4.363], [-1.261, 3.636, 4.367], [-2.52, 1.456, 4.362], [-3.777, -0.725, 4.368], [-6.294, -0.729, 4.367], [-5.03, 1.446, 5.906], [-1.255, 3.629, 5.908], [-2.515, 1.449, 5.901], [-3.774, -0.732, 5.909], [-6.293, -0.734, 5.909], [-2.515, -0.004, 6.416], [-3.773, 2.174, 6.419], [-1.257, 2.173, 6.42], [-5.033, -0.008, 6.424], [0.005, 4.353, 6.424], [-2.514, -0.004, 7.958], [-3.772, 2.176, 7.964], [-1.258, 2.176, 7.962], [-5.034, -0.006, 7.972], [-6.291, -2.186, 7.97], [-3.771, 0.72, 8.443], [-1.257, 0.723, 8.443], [-2.515, 2.905, 8.442], [-0.001, 2.901, 8.447], [-5.031, -1.461, 8.449], [-2.512, 2.907, 9.546], [-1.258, 0.725, 9.548], [-3.762, 0.721, 9.552], [-0.005, 2.899, 9.559], [-5.03, -1.462, 9.565], [-2.783, 0.673, 11.88], [-4.88, -1.492, 11.88], [-0.651, 2.86, 11.883], [-2.77, 2.855, 13.361], [-0.674, 0.677, 13.365], [-4.867, 0.679, 13.369], [-0.674, 2.858, 15.164], [-4.868, -1.503, 15.164], [-2.77, 0.676, 15.165], [-0.67, 0.681, 16.664], [-4.867, 0.68, 16.663], [-2.769, 2.857, 16.665], [-2.769, 0.678, 17.954], [-0.67, 2.863, 17.954], [-4.867, -1.5, 17.955], [-4.868, 0.681, 19.41], [-2.769, 2.861, 19.41], [-0.672, 0.683, 19.41], [-2.768, 0.68, 20.86], [-0.669, 2.864, 20.86], [-4.866, -1.5, 20.86], [-4.866, 0.68, 22.151], [-2.768, 2.861, 22.149], [-0.67, 0.685, 22.15]]}, "structure_relaxed_in_r2scan": {"lattice_angstrom": [[0.0, 4.361, 0.0], [-6.294, -2.18, 0.0], [-2.472, -1.555, 41.322]], "species": ["Ti", "Ti", "Ti", "Ti", "Ti", "Ti", "Cu", "Cu", "Cu", "H", "H", "H", "H", "H", "C", "C", "C", "C", "C", "C", "C", "C", "C", "C", "C", "C", "C", "C", "C", "C", "C", "C", "C", "C", "C", "C", "C", "C", "C", "C", "C", "C", "C", "C", "C", "C", "C", "C", "C", "C", "C", "C", "C", "C", "C", "C", "C", "C", "C", "C", "C", "C", "C", "C", "C", "C", "C", "C", "C", "C", "C", "C", "C", "C", "C", "C", "C", "C", "C", "C", "C", "C", "C", "C", "C", "C", "C", "C", "C", "C", "C", "C", "C", "C", "C", "C", "C", "C", "C", "C", "C", "C", "C", "C", "C", "C", "C", "C", "C", "C", "C", "C", "C", "C", "H", "H", "H", "H", "H", "Cu", "Cu", "Cu", "Ti", "Ti", "Ti", "Ti", "Ti", "Ti", "Cu", "Cu", "Cu", "Cu", "Cu", "Cu", "Ti", "Ti", "Ti", "Cu", "Cu", "Cu", "Cu", "Cu", "Cu"], "cartesian_positions_angstrom": [[-0.295, 2.23, -17.521], [-4.491, 2.231, -17.522], [-2.393, 0.051, -17.522], [-2.393, 2.231, -15.713], [-4.491, 0.05, -15.712], [-0.295, 0.05, -15.712], [-4.491, 2.23, -14.144], [-2.393, 0.052, -14.142], [-0.296, 2.229, -14.146], [-2.52, -0.0, -11.619], [-3.776, 2.181, -11.618], [-1.252, 2.185, -11.616], [-5.039, 0.003, -11.618], [-6.291, 2.171, -11.615], [-2.515, 0.002, -10.511], [-3.779, 2.182, -10.511], [-5.036, -0.004, -10.514], [-1.254, 2.18, -10.511], [-6.292, 2.179, -10.511], [-3.778, 0.726, -10.03], [-2.515, 2.906, -10.029], [-5.037, -1.454, -10.026], [-6.291, 0.727, -10.029], [-1.254, 0.726, -10.024], [-3.777, 0.726, -8.478], [-2.517, 2.908, -8.478], [-5.037, -1.455, -8.479], [-6.292, 0.726, -8.479], [-1.257, 0.725, -8.476], [-3.777, -0.73, -7.964], [-1.257, 3.632, -7.963], [-5.034, 1.454, -7.963], [-2.516, 1.453, -7.964], [0.0, 1.453, -7.965], [-1.259, 3.634, -6.42], [-5.034, 1.452, -6.42], [-3.777, -0.725, -6.422], [-2.516, 1.455, -6.422], [-6.292, -0.726, -6.423], [-1.257, 2.179, -5.907], [-5.035, -0.001, -5.905], [-3.775, 2.182, -5.91], [-6.294, 2.181, -5.908], [-2.519, 0.001, -5.907], [0.002, 4.364, -4.365], [-5.036, 0.0, -4.365], [-1.259, 2.182, -4.366], [-3.778, 2.182, -4.369], [-2.518, 0.0, -4.366], [-5.034, -1.452, -3.852], [-2.52, 2.907, -3.853], [-3.777, 0.729, -3.853], [-0.001, 2.909, -3.854], [-1.26, 0.729, -3.853], [-5.036, -1.454, -2.313], [-2.518, 2.907, -2.313], [-3.777, 0.727, -2.313], [0.0, 2.907, -2.313], [-1.259, 0.727, -2.313], [-3.777, -0.727, -1.799], [-1.259, 3.634, -1.799], [-2.518, 1.454, -1.799], [-5.036, 1.454, -1.799], [0.0, 1.454, -1.799], [-3.777, -0.727, -0.257], [-1.259, 3.634, -0.257], [-2.518, 1.454, -0.257], [-5.036, 1.454, -0.257], [0.0, 1.454, -0.257], [-2.518, 0.0, 0.257], [0.0, 4.361, 0.257], [-1.259, 2.18, 0.257], [-3.777, 2.18, 0.257], [-5.036, 0.0, 0.257], [-2.518, 0.0, 1.799], [0.0, 4.361, 1.799], [-1.259, 2.18, 1.799], [-3.777, 2.18, 1.799], [-5.036, 0.0, 1.799], [-1.259, 0.727, 2.313], [-5.036, -1.454, 2.313], [0.0, 2.907, 2.313], [-2.518, 2.907, 2.313], [-3.777, 0.727, 2.313], [-1.258, 0.722, 3.856], [-5.033, -1.456, 3.855], [0.003, 2.905, 3.856], [-2.516, 2.902, 3.856], [-3.776, 0.723, 3.855], [-5.033, 1.452, 4.371], [-1.258, 3.63, 4.368], [-2.518, 1.45, 4.369], [-3.773, -0.73, 4.367], [-6.293, -0.729, 4.368], [-5.03, 1.447, 5.911], [-1.256, 3.628, 5.909], [-2.513, 1.448, 5.909], [-3.769, -0.735, 5.906], [-6.289, -0.733, 5.909], [-2.514, -0.004, 6.423], [-3.772, 2.175, 6.425], [-1.254, 2.175, 6.423], [-5.028, -0.007, 6.424], [0.004, 4.354, 6.423], [-2.512, -0.009, 7.971], [-3.769, 2.17, 7.973], [-1.251, 2.172, 7.971], [-5.027, -0.011, 7.975], [-6.287, -2.192, 7.972], [-3.768, 0.718, 8.459], [-1.254, 0.718, 8.455], [-2.509, 2.898, 8.457], [0.006, 2.897, 8.454], [-5.029, -1.466, 8.453], [-2.51, 2.898, 9.561], [-1.256, 0.72, 9.56], [-3.77, 0.72, 9.565], [0.007, 2.897, 9.562], [-5.031, -1.469, 9.563], [-2.766, 0.679, 11.964], [-4.863, -1.505, 11.96], [-0.671, 2.859, 11.962], [-2.766, 2.858, 13.519], [-0.668, 0.678, 13.518], [-4.865, 0.677, 13.519], [-0.668, 2.858, 15.318], [-4.865, -1.504, 15.318], [-2.767, 0.677, 15.318], [-0.668, 0.678, 16.818], [-4.864, 0.676, 16.818], [-2.766, 2.856, 16.818], [-2.766, 0.675, 18.088], [-0.668, 2.859, 18.088], [-4.864, -1.504, 18.088], [-4.864, 0.676, 19.554], [-2.766, 2.855, 19.554], [-0.668, 0.677, 19.554], [-2.766, 0.674, 21.021], [-0.668, 2.858, 21.021], [-4.864, -1.504, 21.021], [-4.864, 0.676, 22.293], [-2.766, 2.855, 22.293], [-0.668, 0.677, 22.293]]}}], "notes_on_the_results": {"notes": ["at hole barriers under 0.59 eV the Fermi level is inside r²SCAN's own valence band, whose holes may hold the barrier up", "the search could add or remove atoms at the chemical potentials given, as if from a reservoir, and the interface energy includes what that gained; had the two crystals been their only source, with pure elements left over, the same cells would give 0.99 J/m², or less if those elements reacted in turn"]}, "run_times": ["structure search with the learned potential PET-MAD, 2 runs (143 to 281 atoms): 1,155 to 2,338 s each on 16 vCPUs (AMD EPYC).", "r²SCAN relaxation in our DFT code, 2 runs (143 to 281 atoms): 220 to 1,121 s each on 16 vCPUs (AMD EPYC, Intel Xeon).", "r²SCAN single point in our DFT code, 2 runs (143 to 281 atoms): 892 to 1,307 s each on 16 vCPUs (AMD EPYC, Intel Xeon)."]}